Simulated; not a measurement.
{"formula": "Al5Sb3Te3", "space_group": "Pmm2", "property": "lattice thermal conductivity", "of": {"temperature_K": 300}, "method": {"name": "the phonons' Boltzmann equation with three-phonon, four-phonon and isotope scattering, and wave-like tunnelling between branches, on forces from r²SCAN+rVV10", "program": "The DFT code, phono3py 4.13 and FourPhonon 1.3, with our own scripts for the force constants", "known_error": "In our test of r²SCAN near 300 K on 44 crystals that are bonded in three dimensions, it lay typically 13% above single crystals' measured values and 50% above polycrystals', and one in ten was off by a factor of 2."}, "notes": ["The crystal is taken as perfectly ordered, and any mixing of its elements on one kind of site, as in a solid solution, would usually lower the conductivity, and greatly if their masses differ widely.", "The conductivity is a mean over directions, for the perfect lattice as it is at 0 K, whether or not that survives to this temperature.", "The force constants were fitted to the forces in 128 randomly displaced supercells, with Born charges found by perturbation theory with r²SCAN.", "The strongest bonds set the cubic forces' share, which says little of a loosely held atom.", "The carriers' medians are weighted by the heat that each mode carries, and that of the free path needn't be the product of the other two. These medians follow whichever modes still carry the heat, so more scattering can raise them.", "The carriers' speed along a direction is only its part that way, and the figures that name no direction are of the mean.", "Branches are counted from the lowest at each wavevector.", "The phonons' mesh has 825 wavevectors, and a listed mode's share of the heat is that of all its equivalent wavevectors together. The modes nearest Γ also stand for the longer waves that the mesh misses, so their shares, and those of the lowest frequencies, depend on the mesh. The four-phonon rates are sampled at random, so the lifetime and share of a mode that is scattered mostly that way can be far off.", "Tunnelling between branches is in the conductivity, and is left out of the shares of the heat and of the medians.", "The grains' walls are taken to scatter every phonon. The values by axis within one grain include tunnelling.", "An element's sites are numbered in the order in which the structure lists them.", "Wavevectors q are in the reciprocal axes of the conventional cell.", "The values leave out spin–orbit coupling.", "The remaining notes are on the crystal's structure and ground state.", "Without spin–orbit coupling, a narrow gap in r²SCAN+rVV10 of a compound of Sb, Te, Hg or Tl can be too wide as well as too narrow."], "values": {"conductivity_W_per_m_K": 8.2, "conductivity_by_axis_W_per_m_K": {"a": 13, "b": 5.2, "c": 6.7}, "isotopically_pure_conductivity_W_per_m_K": 8.6, "conductivity_in_100_nm_grains_W_per_m_K": 4.7, "conductivity_by_axis_within_one_100_nm_grain_W_per_m_K": {"a": 7.6, "b": 2.9, "c": 3.7}, "frequency_below_which_heat_is_carried_in_100_nm_grains_cm-1": {"50%": 61, "90%": 111}, "percent_of_heat_by_the_lowest_three_branches_in_100_nm_grains": 33, "lattice_thermal_diffusivity_mm2_per_s": 6.6, "isochoric_heat_capacity_MJ_per_m3_K": 1.24, "heat_carriers": {"median_free_path_nm": 52, "median_speed_km_per_s": 1.7, "median_lifetime_ps": 32, "percent_of_heat_capacity_that_carries_half_the_heat": 3.5}, "heat_carriers_along_the_best_direction": {"median_speed_km_per_s": 1.5, "median_lifetime_ps": 29, "percent_of_heat_capacity_that_carries_half_the_heat": 3.0}, "heat_carriers_along_the_worst_direction": {"median_speed_km_per_s": 1.2, "median_lifetime_ps": 36, "percent_of_heat_capacity_that_carries_half_the_heat": 0.99}, "frequency_below_which_heat_is_carried_cm-1": {"50%": 49, "90%": 94}, "percent_of_heat_by_frequency_cm-1": {"0 to 20": 12, "20 to 40": 26, "40 to 60": 24, "60 to 80": 17, "80 to 100": 12, "100 to 120": 3, "over 120": 5}, "percent_of_heat_by_branch": {"1": 19, "2": 18, "3": 11, "4": 7, "5": 5, "6": 5, "7 to 33": 35}, "modes_that_carry_the_most_heat": [{"branch": 3, "at": "q = (1/15, 0, 0)", "equivalent_wavevectors": 2, "frequency_cm-1": 22, "speed_km_per_s": 4.0, "lifetime_ps": 130, "percent_of_heat": 1.5}, {"branch": 1, "at": "q = (1/15, 1/5, 1/11)", "equivalent_wavevectors": 8, "frequency_cm-1": 17, "speed_km_per_s": 2.0, "lifetime_ps": 160, "percent_of_heat": 1.4}, {"branch": 3, "at": "q = (0, 1/5, 0)", "equivalent_wavevectors": 2, "frequency_cm-1": 22, "speed_km_per_s": 4.0, "lifetime_ps": 110, "percent_of_heat": 1.2}, {"branch": 3, "at": "q = (1/15, 1/5, 0)", "equivalent_wavevectors": 4, "frequency_cm-1": 27, "speed_km_per_s": 3.4, "lifetime_ps": 84, "percent_of_heat": 1.2}, {"branch": 2, "at": "q = (0, 1/5, 1/11)", "equivalent_wavevectors": 4, "frequency_cm-1": 15, "speed_km_per_s": 2.1, "lifetime_ps": 240, "percent_of_heat": 1.2}, {"branch": 4, "at": "q = (1/15, 2/5, 2/11)", "equivalent_wavevectors": 8, "frequency_cm-1": 41, "speed_km_per_s": 2.7, "lifetime_ps": 90, "percent_of_heat": 1.1}, {"branch": 2, "at": "q = (1/15, 0, 1/11)", "equivalent_wavevectors": 4, "frequency_cm-1": 15, "speed_km_per_s": 2.0, "lifetime_ps": 210, "percent_of_heat": 1.1}, {"branch": 2, "at": "q = (1/15, 1/5, 1/11)", "equivalent_wavevectors": 8, "frequency_cm-1": 24, "speed_km_per_s": 2.5, "lifetime_ps": 81, "percent_of_heat": 1.1}], "heat_capacity_weighted_anharmonic_linewidth_percent_of_frequency": 0.47, "cubic_forces_at_classical_thermal_displacements_percent_of_harmonic": 18, "four_phonon_percent_of_heat_carrying_phonons_scattering": 17, "tunnelling_percent_of_conductivity": 1}, "structure": {"cell": {"a": 4.283, "b": 12.847, "c": 6.114}, "sites": [["Al", "1a", 0, 0, 0], ["Al", "2g", 0, 0.342, 0.0114], ["Al", "2h", 0.5, 0.1699, 0.5034], ["Sb", "1c", 0.5, 0, 0.2555], ["Sb", "2g", 0, 0.1724, 0.7588], ["Te", "1b", 0, 0.5, 0.757], ["Te", "2h", 0.5, 0.3457, 0.2786]], "relaxed_in": "r²SCAN+rVV10", "starting_structure": "a calculated one from the Alexandria database"}, "ground_state": {"method": "r²SCAN+rVV10", "program": "dft", "energy_above_hull_meV_per_atom": 7, "magnetic_order": "none"}, "notes_on_the_results": {"notes": ["The conductivity would be 26% higher without four-phonon scattering, and 3% lower in the relaxation-time approximation.", "Our own correction for the longest sound waves, which phono3py's mesh samples poorly, gives 7% of the conductivity.", "By the fitted force constants, the lowest optical mode at Γ is 35 cm⁻¹, moving the atoms mostly along a, with 85% of its kinetic energy on Te (83% on Te1) and 13% on Sb; and the lowest mode of the waves that double the cell, at q = (0, 1/2, 0), is 17 cm⁻¹, moving the atoms mostly along a, with 56% of its kinetic energy on Sb (36% on Sb2 and 20% on Sb1), 27% on Te (27% on Te2) and 17% on Al. Under 40 cm⁻¹ the fit can be off by tens of cm⁻¹, and can hide a weak instability. A mode can be low because its atoms are heavy, so these shares needn't show which atom is held most loosely.", "A separate calculation of its harmonic spectrum, by frozen waves, found no imaginary mode at its own wavevectors."]}, "run_times": {"this_property": ["Drawing of randomly displaced supercells: 1 s on 4 vCPUs (AMD EPYC).", "r²SCAN+rVV10 single point, 132 runs: from 8 s (44 atoms, 4 k-points) to 34 s (55 atoms, 16 k-points) on 16 vCPUs (AMD EPYC), summing to 31 min.", "r²SCAN DFPT permittivity and Born charges with their ground state (11 atoms, 72 k-points, further k-points of its own for the field's response): 54 s on 16 vCPUs (AMD EPYC).", "phono3py and FourPhonon, phonon Boltzmann transport with three-phonon scattering and randomly sampled four-phonon processes, after a fit of force constants to given forces (11 atoms, 825 three-phonon q-points): 3.0 min on 16 vCPUs (Intel Xeon).", "Together these used 9.2 vCPU-hours."]}}